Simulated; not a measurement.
{"formula": "La2CuTi3O10", "space_group": "I-4m2", "property": "a calculation that gave no result", "of": {"calculation": "magnetocrystalline anisotropy", "settings": {"functional": "r2SCAN", "self-consistent": false}}, "method": {"name": "magnetocrystalline anisotropy, for the crystal as relaxed in r²SCAN+U (U = 3 eV on Cu and 1.4 eV on Ti)", "program": "dft"}, "notes": ["The remaining notes are on the crystal's structure and ground state.", "In our tests on ten oxides and oxychlorides of divalent Cu, the gap in r²SCAN with a U missed measured ones by 0.4 eV on average, and was from 1.0 too narrow to 0.4 too wide.", "r²SCAN+U can choose the wrong magnetic order, or give one to a crystal that really has none."], "structure": {"cell": {"a": 3.836, "c": 26.202}, "sites": [["La", "4e", 0, 0, 0.4175], ["Cu", "2c", 0, 0.5, 0.25], ["Ti", "2a", 0, 0, 0], ["Ti", "4e", 0, 0, 0.1613], ["O", "4e", 0, 0, 0.0739], ["O", "4e", 0, 0, 0.2296], ["O", "4f", 0, 0.5, 0.0008], ["O", "4f", 0, 0.5, 0.147], ["O", "4f", 0, 0.5, 0.6434]], "relaxed_in": "r²SCAN+U (U = 3 eV on Cu and 1.4 eV on Ti)", "starting_structure": "a calculated one from the Materials Project"}, "ground_state": {"method": "r²SCAN+U", "program": "dft", "energy_above_hull_meV_per_atom": 56, "magnetic_order": "antiferromagnetic"}, "notes_on_the_results": {"notes": ["The anisotropy is not settled, since the spins' response to spin–orbit coupling could not be solved in second variation. Self-consistent runs, which don't need that response, weren't made."]}, "run_times": {"this_calculation": ["r²SCAN single point with force-theorem magnetic anisotropy, stopped by an error (32 atoms, 36 k-points, spin-polarised): 1.9 min on 16 vCPUs (Intel Xeon).", "r²SCAN single point (32 atoms, 36 k-points, spin-polarised): 30 s on 16 vCPUs (Intel Xeon).", "pymatgen, Ewald sums of magnetic dipoles: 1 s on 4 vCPUs (AMD EPYC).", "Together these used 39 vCPU-minutes."]}}